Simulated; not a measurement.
{"formula": "GaSiS3", "space_group": "P-31m", "property": "spin–orbit splittings at the band edges", "method": {"name": "r²SCAN with spin–orbit coupling", "program": "dft", "known_error": "In our tests on 11 semiconductors with no atom heavier than tellurium, r²SCAN's split-off energies were typically 5% under the measured ones (in Carrier and Wei, arXiv:cond-mat/0403409), while its gaps are usually too narrow, and its spin splittings have had only one test against measurement (Sakano et al., arXiv:1205.3005)."}, "notes": ["The bands, and so the gap, were made self-consistent with spin–orbit coupling, with no atom moved.", "The crystal has an inversion, which with time reversal keeps every level twofold, so no band's spins are split.", "Coordinates of k are in the reciprocal axes of the conventional cell.", "The remaining notes are on the crystal's structure and ground state.", "The gap in r²SCAN+rVV10 is typically 20 to 30% too narrow, by our tests."], "values": {"r²SCAN_gap_without_the_coupling_eV": 1.67, "r²SCAN_gap_with_the_coupling_eV": 1.67, "valence_top_at": "near k = (0.31, 0.23, 0.15)", "conduction_bottom_at": "near k = (0.62, −0.25, 0.31)", "valence_spin_splitting_meV": 0, "valence_spin_splitting_coefficient_α_eV_Å": 0, "conduction_spin_splitting_meV": 0, "conduction_spin_splitting_coefficient_α_eV_Å": 0}, "structure": {"cell": {"a": 5.981, "c": 6.436}, "sites": [["Ga", "2c", "1/3", "2/3", 0], ["Si", "2e", 0, 0, 0.173], ["S", "6k", 0.3483, 0, 0.2448]], "relaxed_in": "r²SCAN+rVV10", "starting_structure": "a guess, made by putting other elements into a structure that a learned potential had relaxed, and scaling its cell"}, "ground_state": {"method": "r²SCAN+rVV10", "program": "dft", "energy_above_hull_meV_per_atom": 107, "magnetic_order": "none"}, "notes_on_the_results": {"notes": ["Without the coupling, neither edge is a threefold level that lies clear of the other bands, so no split-off energy is given."]}, "run_times": {"this_property": ["r²SCAN single point, 2 runs (10 atoms): 7 s (4×4×4 k-mesh) and 12 s (294 k-points) on 4 vCPUs (AMD EPYC).", "r²SCAN single point with band energies, 5 runs (10 atoms, 4×4×4 k-mesh): from 8 s (bands at 63 k-points) to 11 s (bands at 21 k-points) on 4 vCPUs (AMD EPYC), summing to 48 s.", "r²SCAN+SOC single point with band energies (10 atoms, 4×4×4 k-mesh, with a search for the band edges over many further k-points): 9 s on 16 vCPUs (AMD EPYC).", "Together these used 6.9 vCPU-minutes."]}}